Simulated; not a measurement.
{"formula": "Rb2Mg3PaF12", "space_group": "R-3m", "property": "magnetic ground state among collinear orders", "method": {"name": "r²SCAN", "program": "dft", "known_error": "On compounds of Ce, Yb and the actinides in our tests, it told rightly whether a magnet has a net moment or is an antiferromagnet in 29 of 41, and gave moments to 30 of 43 that have no magnetic order. Its competing phases and elements may have used any of our builds. Put on one zero, their energies agreed within 0.13 meV per atom in nine of ten, but about one magnetic run in fifty ended in another state."}, "notes": ["The moments are spins alone, and a site's is that within a sphere whose radius is about 0.4 of its atom's shortest bond.", "The values with spin–orbit coupling rest on a further run, with no atom moved and the spins started along c. All the others leave it out.", "Few compounds of Pa have been made, so a missing competing phase is likelier than usual.", "A partly filled 5f shell has several states in r²SCAN, and a calculation can end in one that is up to 0.1 eV per atom above the lowest, with another gap and another ranking of the magnetic orders.", "The moments on protactinium are the spins alone, without the orbital moment, which opposes the spin and is usually as large or larger. The real moments on protactinium, and their order, may be quite different, or they may vanish.", "r²SCAN puts the filled 5f levels of protactinium too high and the empty ones too low, so the real gap may be much wider than r²SCAN's, as it was by 1.5 to 2 eV in our tests of three dioxides.", "With spin–orbit coupling a gap in r²SCAN is usually too narrow, so it needn't be nearer the real one than the gap without."], "caution": "Some of these results are doubtful; see the notes after them.", "structure": {"cell": {"a": 7.409, "c": 16.551}, "sites": [["Rb", "6c", 0, 0, 0.3951], ["Mg", "9d", 0.5, 0, 0.5], ["Pa", "3a", 0, 0, 0], ["F", "18h", 0.1225, 0.8775, 0.1474], ["F", "18h", 0.169, 0.831, 0.9541]], "relaxed_in": "r²SCAN", "starting_structure": "a calculated one from the Alexandria database"}, "values": {"magnetic_order": "ferromagnetic", "kind_of_order_is_decided_in_this_method": false, "net_moment_μB_per_formula_unit": 1.0, "magnetisation_T": 0.044, "site_moments_μB": {"Pa": 0.83}, "with_spin_orbit": {"sizes_of_spin_moments_μB": {"Pa": 0.76}, "net_spin_moment_μB_per_formula_unit": 0.92}, "without_it_on_the_same_k_points": {"sizes_of_spin_moments_μB": {"Pa": 0.83}, "net_spin_moment_μB_per_formula_unit": 1.0}}, "ground_state": {"method": "r²SCAN", "program": "dft", "energy_above_hull_meV_per_atom": 43}, "notes_on_the_results": {"notes": ["The lowest orders that were compared lie within 1 meV per magnetic atom of each other, so in this method the crystal would order only below about 10 K, if at all, unless other pairs of spins couple more strongly.", "The magnetic order is undecided, since the lowest states are too close to rank with confidence. One of them has opposed spins and no net moment, and the values are for another.", "This is the lowest state found from five collinear starts. With the full k-points, and relaxed only where that promised a gain, the best other state, in which the share of Pa–Pa pairs that are opposed is 1/3 at 6.98 Å, lies within 0.1 meV per Pa of it."]}}